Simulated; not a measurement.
{"material": "amorphous Ta₀.₆Hf₀.₄O₂.₃ on Si", "family": "amorphous insulators on silicon, germanium and other cubic channels", "design": {"channel": "Si", "host": "Ta", "guest": "Hf", "share": 0.4, "nitrogen": 0}, "what": "one periodic stack of amorphous Ta₀.₆Hf₀.₄O₂.₃ and Si(001), with two interfaces", "formula": "Hf13Ta20O92Si88", "method": "A stack is periodic, with two abrupt interfaces on Si(001), and has no native oxide, interlayer, hydrogen or fixed charge. The insulator has just enough extra anions to take the electrons of the faces' cut bonds. The insulator was melted and quenched between the faces by the learned potential PET-MAD, with every mass set to 25 u, under restraints that keep the channel whole, its back bonds free of anions, the anions apart and the film unpolarised. Then r²SCAN relaxed it for up to about eight steps at one k-point, with the channel's inner planes held, and lined up the two sides by the potentials at their atoms. The insulator's edges are medians over 6 cells of the glass alone, which PET-MAD quenched and r²SCAN relaxed. They are from PBE0 with 1/ε∞ of exact exchange, in one snapshot of PET-MAD's zero-point and 300 K vibrations. The channel's edges are HSE06's at r²SCAN's lattice, with the valence edge raised as spin–orbit coupling raises r²SCAN's. The code is our DFT code, but for the channel's lattice and spin–orbit shift and the glass's ε∞, which are VASP's.", "check_against_measurements": {"summary": "This method failed its check, against internal photoemission from one group on 12 channels and photoemission from seven groups on silicon. Between channels, a change in the insulator's conduction edge over the channel's valence edge was 0.68 eV off (root mean square), where 0.5 was allowed and predicting no change gives 0.70. A change of insulator was 0.69 eV off for electrons, against 0.64, and 0.87 for holes, against 0.92. Without silica, both were about twice as far off as predicting no change. Against internal photoemission, the conduction edges of insulators other than silica lay 0.5 eV too low on silicon, on average, and 0.5 eV too high on germanium. Barriers for holes were 0.7 eV too high on average, and Al₂O₃'s and HfO₂'s on silicon 0.9 to 2.3 eV too high. Nine of the alloy channels weren't compared, SiGe among them. The channel's gap, which the barrier for electrons subtracts, is unchecked, as are the density, the permittivity and the bonds.", "properties": {}}, "caveats": ["The potential feels no long-range field, and it sets where the ions near the interface end up, and so the interface's dipole. Melting eight pairs again in r²SCAN moved their mean barriers by up to 0.7 eV, and the standard errors leave that out.", "A stack has a gap if r²SCAN gives it over 0.3 eV at its one k-point. The others are averaged in, and the mean is unsound if they are the majority.", "By our own rule, a cell is partly crystallised if its cations' strongest Bragg peak is over half a perfect crystal's. Glassy ones have 0.15 to 0.4 of it, and some lie between.", "The hybrid's gaps of these glasses can miss those of real films by about 2 eV either way. Silica's is 9.9 eV against a measured 8.9 (Afanas'ev and Stesmans, 2000)."], "against_photoemission": "This very pair wasn't compared. In the check's Ta₂O₅ on Si, the barrier for holes is 0.53 eV above one group's measured value. This design may miss by another amount.", "this_stack": {"electron_barrier_ev": 0.325, "hole_barrier_ev": 4.191, "r2scan_gap_at_one_k_point_ev": 0.485}, "mean_of_all_stacks": {"electron_barrier_ev": 0.899, "hole_barrier_ev": 3.616, "percent_with_a_gap": 100.0}, "partly_crystallised": false, "strongest_bragg_peak_of_the_cations": 0.231, "mean_atom_of_the_channel_faces": {"bonds_to_insulator_anions": 2.062, "bonds_to_insulator_cations": 0.0, "bonds_along_the_face": 0.0, "share_with_under_four_bonds": 0.0}, "largest_force_left_ev_angstrom": 0.107, "quench_ps": 13.8, "structure_from_learned_potential": {"lattice_angstrom": [[10.88, 0.0, 0.0], [0.0, 10.88, 0.0], [0.0, 0.0, 32.51]], "sites_fractional": [["Si", 0.0153, 0.0257, 0.4182], ["Si", 0.2299, 0.2238, 0.417], ["Si", 0.9789, 0.4799, 0.4156], ["Si", 0.275, 0.76, 0.4205], ["Si", 0.4725, 0.9736, 0.4167], ["Si", 0.7781, 0.2726, 0.4151], ["Si", 0.5237, 0.5248, 0.417], ["Si", 0.7348, 0.7266, 0.4202], ["Si", 0.1274, 0.3736, 0.3766], ["Si", 0.3721, 0.1196, 0.3755], ["Si", 0.123, 0.8696, 0.3811], ["Si", 0.3792, 0.6271, 0.3754], ["Si", 0.6254, 0.3752, 0.3769], ["Si", 0.8789, 0.1271, 0.3741], ["Si", 0.6277, 0.8726, 0.3785], ["Si", 0.8725, 0.6238, 0.3756], ["Si", 0.003, 0.2526, 0.3334], ["Si", 0.2444, 0.994, 0.3353], ["Si", 0.0006, 0.7505, 0.336], ["Si", 0.2514, 0.5006, 0.3353], ["Si", 0.4994, 0.2487, 0.3356], ["Si", 0.7488, 0.9995, 0.3355], ["Si", 0.5032, 0.7525, 0.3343], ["Si", 0.7484, 0.4992, 0.334], ["Si", 0.125, 0.125, 0.2928], ["Si", 0.375, 0.375, 0.2928], ["Si", 0.125, 0.625, 0.2928], ["Si", 0.375, 0.875, 0.2928], ["Si", 0.625, 0.125, 0.2928], ["Si", 0.875, 0.375, 0.2928], ["Si", 0.625, 0.625, 0.2928], ["Si", 0.875, 0.875, 0.2928], ["Si", 0.0, 0.0, 0.251], ["Si", 0.25, 0.25, 0.251], ["Si", 0.0, 0.5, 0.251], ["Si", 0.25, 0.75, 0.251], ["Si", 0.5, 0.0, 0.251], ["Si", 0.75, 0.25, 0.251], ["Si", 0.5, 0.5, 0.251], ["Si", 0.75, 0.75, 0.251], ["Si", 0.125, 0.375, 0.2092], ["Si", 0.375, 0.125, 0.2092], ["Si", 0.125, 0.875, 0.2092], ["Si", 0.375, 0.625, 0.2092], ["Si", 0.625, 0.375, 0.2092], ["Si", 0.875, 0.125, 0.2092], ["Si", 0.625, 0.875, 0.2092], ["Si", 0.875, 0.625, 0.2092], ["Si", 0.0, 0.25, 0.1673], ["Si", 0.25, 0.0, 0.1673], ["Si", 0.0, 0.75, 0.1673], ["Si", 0.25, 0.5, 0.1673], ["Si", 0.5, 0.25, 0.1673], ["Si", 0.75, 0.0, 0.1673], ["Si", 0.5, 0.75, 0.1673], ["Si", 0.75, 0.5, 0.1673], ["Si", 0.125, 0.125, 0.1255], ["Si", 0.375, 0.375, 0.1255], ["Si", 0.125, 0.625, 0.1255], ["Si", 0.375, 0.875, 0.1255], ["Si", 0.625, 0.125, 0.1255], ["Si", 0.875, 0.375, 0.1255], ["Si", 0.625, 0.625, 0.1255], ["Si", 0.875, 0.875, 0.1255], ["Si", 0.0054, 0.9998, 0.08], ["Si", 0.2477, 0.246, 0.0855], ["Si", 0.9924, 0.5062, 0.0831], ["Si", 0.2487, 0.7509, 0.0823], ["Si", 0.4981, 0.0045, 0.0832], ["Si", 0.7494, 0.2456, 0.0819], ["Si", 0.5001, 0.5025, 0.0843], ["Si", 0.7543, 0.7451, 0.0832], ["Si", 0.1157, 0.3702, 0.0469], ["Si", 0.3527, 0.1123, 0.0429], ["Si", 0.1277, 0.8689, 0.0348], ["Si", 0.3805, 0.6301, 0.0419], ["Si", 0.6123, 0.3681, 0.0424], ["Si", 0.8786, 0.1241, 0.0374], ["Si", 0.6332, 0.8771, 0.0448], ["Si", 0.8658, 0.6196, 0.0354], ["Si", 0.9718, 0.2861, 0.9989], ["Si", 0.2708, 0.9188, 0.9809], ["Si", 0.9798, 0.757, 0.9911], ["Si", 0.2577, 0.4803, 0.01], ["Si", 0.4501, 0.2672, 0.0061], ["Si", 0.7756, 0.9694, 0.9998], ["Si", 0.4991, 0.7749, 0.0015], ["Si", 0.7411, 0.4716, 0.9965], ["O", 0.8626, 0.2757, 0.7697], ["O", 0.5194, 0.0377, 0.4603], ["O", 0.2717, 0.0346, 0.9466], ["O", 0.6645, 0.4995, 0.9539], ["O", 0.9023, 0.4828, 0.914], ["Ta", 0.8652, 0.1155, 0.6892], ["O", 0.0376, 0.8563, 0.8284], ["Ta", 0.4183, 0.0997, 0.9242], ["O", 0.589, 0.2352, 0.6217], ["O", 0.3976, 0.1938, 0.8773], ["Ta", 0.6432, 0.1041, 0.4936], ["O", 0.5565, 0.7159, 0.9599], ["O", 0.8523, 0.3726, 0.9897], ["O", 0.6635, 0.6087, 0.8759], ["Hf", 0.0178, 0.3305, 0.7498], ["Hf", 0.2321, 0.8169, 0.8219], ["Ta", 0.5567, 0.7348, 0.8358], ["O", 0.2435, 0.798, 0.9523], ["O", 0.7283, 0.3943, 0.5533], ["Ta", 0.4565, 0.8723, 0.6655], ["O", 0.1593, 0.5524, 0.9792], ["O", 0.6466, 0.8697, 0.851], ["O", 0.0485, 0.7184, 0.7046], ["O", 0.9753, 0.2427, 0.6964], ["O", 0.6088, 0.2181, 0.814], ["O", 0.8135, 0.5428, 0.632], ["Hf", 0.7901, 0.2285, 0.8245], ["O", 0.0491, 0.6106, 0.6256], ["Ta", 0.1285, 0.8847, 0.6982], ["O", 0.8649, 0.0007, 0.7316], ["Ta", 0.2093, 0.6872, 0.6105], ["O", 0.3516, 0.3739, 0.9907], ["O", 0.3033, 0.5367, 0.6153], ["O", 0.467, 0.4752, 0.4598], ["Hf", 0.8918, 0.877, 0.501], ["O", 0.3603, 0.2764, 0.8086], ["O", 0.6423, 0.6665, 0.7869], ["O", 0.7267, 0.2112, 0.4584], ["O", 0.7006, 0.18, 0.6932], ["O", 0.6291, 0.6239, 0.4302], ["O", 0.8988, 0.6338, 0.8462], ["O", 0.4573, 0.6917, 0.8809], ["O", 0.4961, 0.2021, 0.9618], ["O", 0.5339, 0.8141, 0.7135], ["O", 0.5397, 0.4768, 0.6092], ["O", 0.2532, 0.9933, 0.83], ["O", 0.4796, 0.235, 0.7315], ["Ta", 0.0375, 0.3617, 0.9015], ["Hf", 0.2234, 0.171, 0.8284], ["O", 0.4807, 0.4305, 0.8934], ["O", 0.02, 0.7174, 0.9419], ["O", 0.8494, 0.7948, 0.7795], ["Ta", 0.2093, 0.639, 0.9306], ["O", 0.0352, 0.5442, 0.4557], ["Hf", 0.8537, 0.6085, 0.7829], ["O", 0.1379, 0.2413, 0.8759], ["O", 0.7901, 0.7735, 0.4632], ["O", 0.1243, 0.124, 0.4286], ["O", 0.4209, 0.3461, 0.6658], ["O", 0.2414, 0.6845, 0.4615], ["O", 0.8532, 0.7752, 0.6468], ["O", 0.3636, 0.577, 0.9411], ["Hf", 0.3484, 0.3979, 0.4963], ["Ta", 0.7093, 0.972, 0.8984], ["O", 0.0441, 0.7856, 0.4935], ["O", 0.5003, 0.4529, 0.8073], ["Ta", 0.1112, 0.6289, 0.5008], ["O", 0.097, 0.93, 0.7535], ["O", 0.2081, 0.6984, 0.772], ["O", 0.2823, 0.6016, 0.6901], ["O", 0.8781, 0.3754, 0.4301], ["Hf", 0.4091, 0.3798, 0.759], ["O", 0.7163, 0.0087, 0.9558], ["O", 0.464, 0.0493, 0.6659], ["O", 0.0279, 0.4814, 0.6967], ["O", 0.9209, 0.3362, 0.8563], ["O", 0.7334, 0.9809, 0.5143], ["O", 0.0318, 0.2759, 0.9524], ["O", 0.7757, 0.4678, 0.8098], ["O", 0.4179, 0.9, 0.9898], ["O", 0.5886, 0.1856, 0.5387], ["O", 0.5663, 0.6382, 0.6619], ["Hf", 0.6899, 0.7166, 0.6234], ["O", 0.8443, 0.0565, 0.6352], ["O", 0.974, 0.5676, 0.5352], ["O", 0.2151, 0.4913, 0.516], ["O", 0.5244, 0.982, 0.9072], ["O", 0.0354, 0.0093, 0.6742], ["Ta", 0.7926, 0.4849, 0.8692], ["O", 0.4908, 0.5125, 0.7212], ["Ta", 0.5776, 0.3371, 0.5758], ["Ta", 0.4275, 0.5134, 0.6552], ["O", 0.1198, 0.8329, 0.6354], ["O", 0.1155, 0.214, 0.7825], ["O", 0.2875, 0.268, 0.4604], ["O", 0.8555, 0.8772, 0.8956], ["O", 0.3743, 0.8697, 0.4317], ["O", 0.594, 0.868, 0.6285], ["O", 0.9435, 0.001, 0.4608], ["O", 0.2312, 0.427, 0.7478], ["Ta", 0.9377, 0.6028, 0.6701], ["O", 0.7497, 0.1172, 0.8778], ["O", 0.8775, 0.8662, 0.9859], ["O", 0.728, 0.6741, 0.5666], ["O", 0.875, 0.062, 0.814], ["O", 0.1902, 0.7039, 0.5563], ["O", 0.359, 0.7762, 0.6288], ["Ta", 0.534, 0.2007, 0.6777], ["O", 0.177, 0.7305, 0.875], ["O", 0.012, 0.5224, 0.7698], ["O", 0.4291, 0.3526, 0.5474], ["O", 0.9299, 0.8965, 0.5625], ["O", 0.6834, 0.3491, 0.8708], ["O", 0.7932, 0.6114, 0.7177], ["Hf", 0.9502, 0.913, 0.62], ["Ta", 0.5324, 0.578, 0.9211], ["Ta", 0.1648, 0.5839, 0.7325], ["O", 0.4157, 0.7914, 0.8099], ["Hf", 0.8356, 0.532, 0.5688], ["O", 0.2951, 0.9019, 0.6956], ["Ta", 0.9382, 0.9371, 0.7831], ["Hf", 0.9823, 0.7601, 0.8795], ["O", 0.1444, 0.4956, 0.8981], ["Ta", 0.5096, 0.3248, 0.8465], ["Hf", 0.6089, 0.6511, 0.7267]]}, "structure_after_r2scan": {"lattice_angstrom": [[10.88, 0.0, 0.0], [0.0, 10.88, 0.0], [0.0, 0.0, 32.51]], "sites_fractional": [["Si", 0.0171, 0.0274, 0.4178], ["Si", 0.2297, 0.2241, 0.4178], ["Si", 0.977, 0.4818, 0.4156], ["Si", 0.2726, 0.7651, 0.4195], ["Si", 0.4697, 0.9756, 0.4165], ["Si", 0.7784, 0.2756, 0.415], ["Si", 0.5244, 0.5276, 0.4172], ["Si", 0.7338, 0.7281, 0.4204], ["Si", 0.1279, 0.3756, 0.378], ["Si", 0.3713, 0.1222, 0.3756], ["Si", 0.1221, 0.8723, 0.3803], ["Si", 0.3782, 0.6283, 0.3762], ["Si", 0.6244, 0.3767, 0.3775], ["Si", 0.8785, 0.1287, 0.3747], ["Si", 0.6274, 0.8751, 0.3795], ["Si", 0.8717, 0.6259, 0.376], ["Si", 0.004, 0.2537, 0.3338], ["Si", 0.2453, 0.9956, 0.3349], ["Si", 0.0004, 0.7507, 0.3356], ["Si", 0.2516, 0.5009, 0.3354], ["Si", 0.4999, 0.2494, 0.3354], ["Si", 0.7492, 0.0002, 0.3356], ["Si", 0.5033, 0.7531, 0.3346], ["Si", 0.7488, 0.4996, 0.334], ["Si", 0.125, 0.125, 0.2928], ["Si", 0.375, 0.375, 0.2928], ["Si", 0.125, 0.625, 0.2928], ["Si", 0.375, 0.875, 0.2928], ["Si", 0.625, 0.125, 0.2928], ["Si", 0.875, 0.375, 0.2928], ["Si", 0.625, 0.625, 0.2928], ["Si", 0.875, 0.875, 0.2928], ["Si", 0.0, 0.0, 0.251], ["Si", 0.25, 0.25, 0.251], ["Si", 0.0, 0.5, 0.251], ["Si", 0.25, 0.75, 0.251], ["Si", 0.5, 0.0, 0.251], ["Si", 0.75, 0.25, 0.251], ["Si", 0.5, 0.5, 0.251], ["Si", 0.75, 0.75, 0.251], ["Si", 0.125, 0.375, 0.2092], ["Si", 0.375, 0.125, 0.2092], ["Si", 0.125, 0.875, 0.2092], ["Si", 0.375, 0.625, 0.2092], ["Si", 0.625, 0.375, 0.2092], ["Si", 0.875, 0.125, 0.2092], ["Si", 0.625, 0.875, 0.2092], ["Si", 0.875, 0.625, 0.2092], ["Si", 0.0, 0.25, 0.1673], ["Si", 0.25, 0.0, 0.1673], ["Si", 0.0, 0.75, 0.1673], ["Si", 0.25, 0.5, 0.1673], ["Si", 0.5, 0.25, 0.1673], ["Si", 0.75, 0.0, 0.1673], ["Si", 0.5, 0.75, 0.1673], ["Si", 0.75, 0.5, 0.1673], ["Si", 0.125, 0.125, 0.1255], ["Si", 0.375, 0.375, 0.1255], ["Si", 0.125, 0.625, 0.1255], ["Si", 0.375, 0.875, 0.1255], ["Si", 0.625, 0.125, 0.1255], ["Si", 0.875, 0.375, 0.1255], ["Si", 0.625, 0.625, 0.1255], ["Si", 0.875, 0.875, 0.1255], ["Si", 0.0066, 0.9982, 0.0805], ["Si", 0.2498, 0.244, 0.0856], ["Si", 0.9927, 0.5057, 0.0835], ["Si", 0.2488, 0.751, 0.0827], ["Si", 0.4973, 0.0059, 0.0835], ["Si", 0.7503, 0.246, 0.0823], ["Si", 0.5018, 0.5009, 0.0847], ["Si", 0.7554, 0.7452, 0.0833], ["Si", 0.1176, 0.3699, 0.0481], ["Si", 0.3512, 0.1086, 0.0414], ["Si", 0.1261, 0.8666, 0.0352], ["Si", 0.3822, 0.63, 0.0434], ["Si", 0.6135, 0.3672, 0.0423], ["Si", 0.8812, 0.1245, 0.0382], ["Si", 0.6352, 0.8805, 0.0458], ["Si", 0.8664, 0.6186, 0.0356], ["Si", 0.976, 0.2861, 0.0007], ["Si", 0.2735, 0.9268, 0.9849], ["Si", 0.9789, 0.7579, 0.993], ["Si", 0.2603, 0.4803, 0.012], ["Si", 0.451, 0.267, 0.0077], ["Si", 0.7781, 0.9714, 0.0008], ["Si", 0.5015, 0.7747, 0.0044], ["Si", 0.7461, 0.4704, 0.9979], ["O", 0.874, 0.2787, 0.7703], ["O", 0.5144, 0.0428, 0.4601], ["O", 0.2755, 0.035, 0.9469], ["O", 0.6741, 0.499, 0.9537], ["O", 0.9124, 0.4838, 0.9169], ["Ta", 0.8734, 0.128, 0.6924], ["O", 0.045, 0.8641, 0.8305], ["Ta", 0.4213, 0.1012, 0.9253], ["O", 0.5827, 0.238, 0.6231], ["O", 0.4072, 0.1956, 0.8771], ["Ta", 0.6383, 0.1088, 0.4929], ["O", 0.5641, 0.7135, 0.9635], ["O", 0.8554, 0.3696, 0.9899], ["O", 0.6691, 0.6096, 0.8777], ["Hf", 0.0298, 0.3358, 0.7515], ["Hf", 0.2383, 0.8201, 0.8247], ["Ta", 0.5621, 0.7326, 0.8372], ["O", 0.2445, 0.8018, 0.9555], ["O", 0.7303, 0.3964, 0.5561], ["Ta", 0.4641, 0.8819, 0.6679], ["O", 0.1636, 0.5535, 0.9805], ["O", 0.6479, 0.8698, 0.8517], ["O", 0.0548, 0.7295, 0.7058], ["O", 0.9903, 0.2506, 0.6977], ["O", 0.6169, 0.2364, 0.8139], ["O", 0.8211, 0.5535, 0.6328], ["Hf", 0.7968, 0.2373, 0.8256], ["O", 0.0583, 0.6222, 0.6283], ["Ta", 0.1343, 0.8952, 0.6987], ["O", 0.869, 0.0092, 0.7334], ["Ta", 0.2161, 0.6974, 0.6117], ["O", 0.353, 0.3745, 0.9918], ["O", 0.3108, 0.5482, 0.6189], ["O", 0.4668, 0.4769, 0.4603], ["Hf", 0.8868, 0.8817, 0.5014], ["O", 0.3662, 0.287, 0.8098], ["O", 0.6542, 0.6655, 0.7881], ["O", 0.7266, 0.2133, 0.4586], ["O", 0.7109, 0.2011, 0.6953], ["O", 0.6289, 0.6258, 0.432], ["O", 0.9025, 0.6378, 0.8491], ["O", 0.466, 0.6976, 0.8836], ["O", 0.498, 0.2045, 0.9623], ["O", 0.5396, 0.8221, 0.7156], ["O", 0.5483, 0.4795, 0.6123], ["O", 0.2636, 0.9962, 0.8313], ["O", 0.4876, 0.2487, 0.7345], ["Ta", 0.0486, 0.3635, 0.904], ["Hf", 0.2356, 0.1746, 0.83], ["O", 0.4823, 0.4344, 0.8956], ["O", 0.0205, 0.7204, 0.9435], ["O", 0.8603, 0.7978, 0.7814], ["Ta", 0.214, 0.6448, 0.9336], ["O", 0.0283, 0.5481, 0.457], ["Hf", 0.8578, 0.6099, 0.7867], ["O", 0.1478, 0.2446, 0.8767], ["O", 0.792, 0.7743, 0.4636], ["O", 0.1249, 0.1245, 0.4307], ["O", 0.4276, 0.3562, 0.6692], ["O", 0.2311, 0.6959, 0.4614], ["O", 0.8586, 0.787, 0.648], ["O", 0.3699, 0.5832, 0.9432], ["Hf", 0.351, 0.3982, 0.4965], ["Ta", 0.7115, 0.9762, 0.8992], ["O", 0.0357, 0.7839, 0.502], ["O", 0.4996, 0.4679, 0.8108], ["Ta", 0.1104, 0.6298, 0.5004], ["O", 0.1011, 0.9395, 0.7542], ["O", 0.2056, 0.7053, 0.7748], ["O", 0.2912, 0.6116, 0.6945], ["O", 0.877, 0.3781, 0.4314], ["Hf", 0.4148, 0.3934, 0.7612], ["O", 0.7239, 0.0155, 0.956], ["O", 0.4753, 0.0578, 0.672], ["O", 0.0347, 0.4929, 0.698], ["O", 0.9264, 0.3355, 0.8603], ["O", 0.7294, 0.9858, 0.513], ["O", 0.0407, 0.2768, 0.9543], ["O", 0.7867, 0.4638, 0.8136], ["O", 0.4211, 0.8969, 0.9907], ["O", 0.5851, 0.1923, 0.5386], ["O", 0.5769, 0.6486, 0.6629], ["Hf", 0.6975, 0.7284, 0.6232], ["O", 0.8476, 0.0673, 0.639], ["O", 0.9828, 0.5611, 0.5392], ["O", 0.2213, 0.4981, 0.515], ["O", 0.5285, 0.9823, 0.9097], ["O", 0.0413, 0.0212, 0.6759], ["Ta", 0.7987, 0.4852, 0.8737], ["O", 0.5031, 0.5223, 0.7232], ["Ta", 0.5779, 0.3376, 0.5763], ["Ta", 0.4388, 0.5217, 0.6568], ["O", 0.1253, 0.8458, 0.6361], ["O", 0.1261, 0.2185, 0.7844], ["O", 0.2892, 0.2675, 0.4616], ["O", 0.8579, 0.8814, 0.8956], ["O", 0.3722, 0.8723, 0.4326], ["O", 0.6, 0.8781, 0.6304], ["O", 0.9478, 0.9966, 0.4609], ["O", 0.2354, 0.4353, 0.7502], ["Ta", 0.9426, 0.6137, 0.6716], ["O", 0.7473, 0.1199, 0.8765], ["O", 0.8771, 0.8668, 0.986], ["O", 0.7344, 0.681, 0.567], ["O", 0.8825, 0.0692, 0.815], ["O", 0.2, 0.7082, 0.5578], ["O", 0.3648, 0.7881, 0.6308], ["Ta", 0.5431, 0.2118, 0.6809], ["O", 0.1825, 0.7355, 0.8773], ["O", 0.0151, 0.5254, 0.7718], ["O", 0.4297, 0.3664, 0.5499], ["O", 0.9215, 0.9115, 0.5648], ["O", 0.6864, 0.3528, 0.8746], ["O", 0.8031, 0.6194, 0.719], ["Hf", 0.9544, 0.9266, 0.6211], ["Ta", 0.5382, 0.5822, 0.9238], ["Ta", 0.1683, 0.5926, 0.7341], ["O", 0.42, 0.7856, 0.8109], ["Hf", 0.8378, 0.5353, 0.5696], ["O", 0.3008, 0.9124, 0.6971], ["Ta", 0.9459, 0.9425, 0.7848], ["Hf", 0.9871, 0.7665, 0.8816], ["O", 0.1523, 0.4989, 0.8994], ["Ta", 0.5129, 0.3334, 0.8487], ["Hf", 0.6196, 0.6607, 0.7278]]}, "definitions": "The barrier for holes is the channel's valence edge less the insulator's, and that for electrons is the insulator's conduction edge less the channel's. By our own rule, the glass's valence edge passes over one filled level for every 20 anions, which in oxides usually puts it 0.2 to 0.7 eV under the highest, and with nitrogen can put it further. Its conduction edge passes over up to as many empty levels that are spread over fewer than ten atoms.", "run_times": ["r²SCAN and HSE06 on the channel's crystal in our DFT code (8 atoms): 26 s on 16 vCPUs (Intel Xeon).", "melt, quench and vibrations of the glass with PET-MAD, 6 runs (99 atoms): 2,014 to 2,420 s each on 4 vCPUs (AMD EPYC).", "r²SCAN relaxation of the glass in our DFT code, 6 runs (99 atoms): 110 to 450 s each on 16 vCPUs (AMD EPYC, Intel Xeon).", "levels of the glass in our DFT code, once with HSE06 and twice with dielectric-dependent PBE0, 6 runs (99 atoms): 310 to 580 s each on 16 vCPUs (AMD EPYC, Intel Xeon).", "melt and quench of the insulator on the channel with PET-MAD, 10 runs (213 atoms): 583 to 1,486 s each on 16 vCPUs (AMD EPYC, Intel Xeon).", "r²SCAN relaxation of the stack in our DFT code, 10 runs (213 atoms): 142 to 444 s each on 16 vCPUs (AMD EPYC, Intel Xeon)."]}